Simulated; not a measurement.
{"material": "amorphous SiO₂/largely crystalline HfO₂ with an oxide layer of 75% Ra and 25% Ta", "family": "dipole layers between amorphous silica and largely crystalline hafnia", "design": {"dopant": "Ra", "codopant": "Ta", "share": 25}, "added_cations_1e14_per_cm2": {"Ra": 5.44, "Ta": 1.81}, "method": "Learned potentials made this structure. NEP89 quenched the two films, and PET-MAD relaxed them, and then, with every mass set to 25 u, melted the middle of the stack at 5000 K, held it at 3200 K for 4.5 ps, cooled it to 1400 K in 9 ps and then to 100 K, and relaxed it. r²SCAN at 500 eV (PAW, Γ point, dipole correction) then relaxed it for up to 12 steps, towards 0.12 eV/Å. Atoms tagged 0 stayed where the potentials put them, and those tagged 2 moved as one body. The undoped stacks' and crystalline oxides' values were calculated beforehand in the DFT code, with the same PAW files. A threshold shift is the vacuum step of a blank, which is the same stack with a layer of HfO₂, less this stack's.", "check_against_measurements": "This method missed its check: for six elements, differences between mean shifts were 0.32 V off, where 0.25 was allowed and predicting no change gives 0.44. That supports a large change's direction, and not its size. The other quantities are unchecked. No measured shift was compared for Ra.", "limits": "There is no silicon channel, gate metal or fixed charge, and the layer was put at the interface by hand. The potentials have no explicit long-range electrostatics. PET-MAD's energies favour large dipoles more than r²SCAN's do, so it probably exaggerates differences between layers. The slab's free faces can set its gap. The melt's height is fixed by an assumed volume for each oxide, which the added thickness mostly repeats.", "note": "This is one small glass. Its step scatters from glass to glass by 0.6 to 1.2 V, depending on the layer, so only the mean of many is a prediction. A state's shares are as the DFT code divides it among the atoms, and another division would give other shares.", "zero_of_the_shifts": "The blank only adds HfO₂ to HfO₂, which should shift nothing, yet its vacuum step lies 0.26 ± 0.05 V from that of the stack with no layer, for an unknown cause. So the zero of these shifts is unsure by about that much, and those from the blank were mostly more negative than the measured ones.", "threshold_shift_of_all_cells_V": {"mean": -0.951, "standard_error": 0.089, "cells": 128, "mean_from_the_stack_with_no_layer": -0.686}, "r2SCAN": {"vacuum_step_hafnia_less_silica_eV": -1.433, "slab_gap_eV": 3.855, "highest_filled_state_shares": {"O": 0.96, "Si": 0.02, "Hf": 0.0, "Ra": 0.01, "Ta": 0.01}, "lowest_empty_state_shares": {"O": 0.45, "Si": 0.0, "Hf": 0.49, "Ra": 0.05, "Ta": 0.01}, "threshold_shift_V": 0.482, "largest_force_left_eV_per_angstrom": 0.115, "dopants": {"Ra": {"effective_coordination_number": 5.97, "oxygen_bond_angstrom": 2.797, "share_of_its_oxygens_on_Si": 0.45, "share_of_its_oxygens_on_Hf": 0.66}, "Ta": {"effective_coordination_number": 4.35, "oxygen_bond_angstrom": 1.897, "share_of_its_oxygens_on_Si": 0.3, "share_of_its_oxygens_on_Hf": 0.5}}, "Si_O_Si_bridges": 42, "oxygens_on_one_Si": 12, "O_O_bonds": 0}, "structure_from_the_learned_potentials": {"cell_angstrom": [10.5, 10.5, 30.0], "elements": "O O O O Si O O Si O O O Si O O Si O O Si O O O O O O O O O O Si O Si O Si O O Si O Si O O O O Si O Si O O Si O O Si Si Si O O Si O O O O O Si Si O Si Si O Si Si Si O O O O O O O O O O Hf Hf Hf Hf Hf O Hf O O Hf Hf O O O O O O O O Hf O O O Hf Hf O Hf O O Hf Hf O Hf O O Hf O O O O O O Hf O O Hf Hf Hf O O Hf Hf Hf O Hf O O O O O O O O O O O Ra O Ra Ra Ta O O Ra Ra O O O O O O Ta Ra", "tags": "0100001010110000100011001011011001110111011010101010100011111110001101102121212122212111221212222211221212211112222121111221121121112222111112211111111111111111111", "positions_angstrom": [[1.927, 1.31, 7.621], [7.848, 8.877, 12.234], [3.949, 4.829, 5.85], [0.362, 1.265, 5.5], [1.901, 1.433, 5.988], [4.692, 8.739, 5.366], [4.562, 6.774, 14.151], [2.369, 4.428, 5.98], [9.751, 3.737, 11.714], [0.579, 6.617, 7.423], [1.871, 8.226, 14.274], [4.516, 6.828, 12.539], [9.398, 4.539, 7.201], [5.057, 4.369, 8.05], [8.849, 8.543, 6.045], [2.846, 0.21, 5.473], [3.662, 1.24, 15.07], [0.757, 1.27, 8.737], [10.086, 7.746, 5.324], [2.122, 8.178, 5.844], [8.837, 9.29, 14.689], [5.937, 7.014, 11.764], [7.41, 8.107, 5.412], [7.438, 3.297, 8.426], [5.092, 10.46, 9.658], [5.612, 6.641, 6.659], [5.124, 7.78, 9.394], [1.095, 8.883, 11.883], [5.364, 5.053, 6.619], [7.352, 3.363, 15.257], [2.441, 4.902, 12.365], [6.166, 9.104, 7.484], [8.04, 3.655, 6.949], [1.548, 6.242, 12.674], [0.024, 5.039, 9.516], [8.63, 8.266, 9.179], [9.86, 1.13, 7.933], [7.744, 8.534, 13.822], [5.553, 2.579, 10.039], [0.579, 2.498, 9.708], [2.357, 2.89, 5.426], [7.858, 9.611, 9.683], [5.8, 3.757, 15.392], [6.804, 4.389, 6.138], [0.35, 3.831, 10.593], [1.598, 4.3, 7.435], [7.006, 0.819, 11.398], [5.981, 8.136, 6.176], [4.608, 1.328, 12.069], [1.528, 5.65, 5.225], [5.507, 1.116, 10.749], [9.491, 1.085, 6.345], [6.078, 3.812, 9.157], [8.904, 10.156, 5.894], [3.611, 9.394, 7.672], [0.962, 7.053, 5.906], [3.95, 5.407, 11.991], [10.052, 8.294, 9.945], [7.71, 7.05, 9.713], [1.087, 10.437, 9.63], [6.199, 5.139, 10.111], [8.063, 10.116, 11.209], [1.983, 7.83, 12.747], [8.875, 8.168, 7.619], [4.966, 9.235, 8.562], [0.256, 5.11, 7.939], [3.474, 7.984, 12.099], [6.179, 6.792, 10.156], [3.306, 9.262, 6.072], [0.27, 9.548, 10.678], [9.633, 0.022, 11.386], [8.444, 2.309, 6.125], [2.527, 6.678, 24.713], [2.727, 3.718, 17.663], [2.523, 1.428, 24.716], [5.106, 2.784, 16.562], [6.025, 9.118, 24.772], [6.709, 8.113, 17.13], [4.272, 1.468, 22.762], [2.472, 0.311, 21.059], [9.526, 5.306, 23.242], [4.276, 2.721, 24.346], [0.776, 7.97, 24.343], [9.594, 4.255, 19.442], [7.774, 7.971, 24.343], [4.066, 8.803, 19.892], [0.616, 6.965, 20.665], [9.562, 0.208, 21.196], [7.774, 1.47, 22.761], [0.776, 2.72, 24.344], [2.494, 4.404, 19.517], [2.526, 9.118, 24.775], [0.759, 5.614, 19.111], [0.777, 4.192, 22.955], [0.771, 1.469, 22.76], [2.526, 3.869, 24.773], [9.524, 6.675, 24.714], [7.773, 6.72, 22.759], [4.114, 8.635, 17.253], [2.564, 9.43, 18.396], [6.024, 6.677, 24.714], [9.526, 3.866, 24.767], [1.722, 0.951, 18.458], [2.528, 0.056, 23.247], [0.721, 1.176, 20.515], [6.025, 1.428, 24.716], [6.025, 5.307, 23.243], [0.828, 3.129, 20.128], [8.189, 5.625, 18.972], [7.816, 6.695, 20.652], [4.216, 1.113, 20.546], [7.775, 9.443, 22.956], [6.025, 0.057, 23.246], [9.526, 9.115, 24.767], [6.026, 3.868, 24.77], [7.927, 0.964, 20.288], [4.273, 6.718, 22.757], [5.126, 3.416, 13.968], [5.991, 5.613, 21.109], [2.525, 5.825, 21.114], [8.151, 2.888, 19.99], [4.275, 4.191, 22.956], [4.275, 7.969, 24.344], [1.434, 8.448, 19.713], [4.28, 0.588, 18.471], [7.776, 2.721, 24.344], [3.267, 1.928, 17.008], [5.648, 9.16, 18.525], [4.275, 9.441, 22.957], [9.349, 7.922, 20.364], [6.044, 7.222, 15.477], [4.423, 6.913, 20.623], [9.527, 0.056, 23.244], [0.779, 9.443, 22.957], [2.526, 5.306, 23.243], [7.775, 4.193, 22.955], [6.04, 0.45, 21.022], [6.333, 7.824, 19.893], [7.181, 0.043, 18.626], [9.557, 5.434, 21.162], [1.348, 8.889, 16.986], [9.526, 1.424, 24.716], [0.774, 6.717, 22.759], [9.789, 0.984, 18.998], [1.437, 1.94, 16.109], [2.001, 1.416, 12.767], [6.062, 4.152, 18.64], [5.687, 5.274, 16.035], [2.406, 6.491, 16.095], [7.655, 4.453, 12.733], [0.036, 1.804, 17.374], [3.976, 5.796, 19.043], [2.57, 3.91, 13.637], [6.89, 0.762, 15.582], [0.628, 10.474, 14.324], [7.662, 6.921, 14.278], [6.25, 8.959, 14.363], [3.844, 2.976, 20.15], [1.87, 4.13, 11.102], [9.889, 3.531, 17.573], [9.413, 0.83, 16.348], [3.484, 2.15, 13.426], [9.348, 8.658, 17.684]]}, "structure_after_r2SCAN": {"cell_angstrom": [10.5, 10.5, 30.0], "elements": "O O O O Si O O Si O O O Si O O Si O O Si O O O O O O O O O O Si O Si O Si O O Si O Si O O O O Si O Si O O Si O O Si Si Si O O Si O O O O O Si Si O Si Si O Si Si Si O O O O O O O O O O Hf Hf Hf Hf Hf O Hf O O Hf Hf O O O O O O O O Hf O O O Hf Hf O Hf O O Hf Hf O Hf O O Hf O O O O O O Hf O O Hf Hf Hf O O Hf Hf Hf O Hf O O O O O O O O O O O Ra O Ra Ra Ta O O Ra Ra O O O O O O Ta Ra", "tags": "0100001010110000100011001011011001110111011010101010100011111110001101102121212122212111221212222211221212211112222121111221121121112222111112211111111111111111111", "positions_angstrom": [[1.927, 1.31, 7.621], [7.875, 8.975, 12.203], [3.949, 4.829, 5.85], [0.362, 1.265, 5.5], [1.901, 1.433, 5.988], [4.692, 8.739, 5.366], [4.587, 6.958, 14.121], [2.369, 4.428, 5.98], [9.824, 3.739, 11.728], [0.579, 6.617, 7.423], [1.855, 8.263, 14.278], [4.51, 6.966, 12.513], [9.398, 4.539, 7.201], [5.057, 4.369, 8.05], [8.849, 8.543, 6.045], [2.846, 0.21, 5.473], [3.692, 1.451, 15.102], [0.757, 1.27, 8.737], [10.086, 7.746, 5.324], [2.122, 8.178, 5.844], [8.821, 9.554, 14.661], [5.949, 7.091, 11.749], [7.41, 8.107, 5.412], [7.438, 3.297, 8.426], [5.068, 10.456, 9.667], [5.612, 6.641, 6.659], [5.11, 7.768, 9.37], [1.047, 9.0, 11.928], [5.364, 5.053, 6.619], [7.401, 3.584, 15.272], [2.438, 5.027, 12.325], [6.166, 9.104, 7.484], [8.04, 3.655, 6.949], [1.51, 6.353, 12.563], [0.035, 5.046, 9.513], [8.622, 8.288, 9.18], [9.86, 1.13, 7.933], [7.761, 8.747, 13.807], [5.5, 2.58, 9.975], [0.626, 2.522, 9.681], [2.357, 2.89, 5.426], [7.837, 9.638, 9.637], [5.852, 3.969, 15.391], [6.804, 4.389, 6.138], [0.398, 3.842, 10.59], [1.598, 4.3, 7.435], [6.99, 0.878, 11.335], [5.981, 8.136, 6.176], [4.61, 1.408, 12.064], [1.528, 5.65, 5.225], [5.478, 1.148, 10.736], [9.491, 1.085, 6.345], [6.078, 3.824, 9.162], [8.904, 10.156, 5.894], [3.611, 9.394, 7.672], [0.962, 7.053, 5.906], [3.936, 5.555, 11.952], [10.033, 8.337, 9.962], [7.702, 7.066, 9.695], [1.104, 10.442, 9.62], [6.213, 5.145, 10.123], [8.056, 10.192, 11.146], [1.96, 7.928, 12.74], [8.875, 8.168, 7.619], [4.966, 9.235, 8.562], [0.256, 5.11, 7.939], [3.449, 8.109, 12.08], [6.173, 6.8, 10.151], [3.306, 9.262, 6.072], [0.248, 9.606, 10.684], [9.612, 0.134, 11.295], [8.444, 2.309, 6.125], [2.516, 7.046, 24.787], [2.789, 3.988, 17.734], [2.512, 1.796, 24.79], [5.15, 3.029, 16.586], [6.014, 9.486, 24.846], [6.648, 8.409, 17.081], [4.261, 1.836, 22.836], [2.476, 0.659, 21.154], [9.515, 5.674, 23.316], [4.264, 3.089, 24.42], [0.765, 8.338, 24.418], [9.582, 4.545, 19.466], [7.763, 8.339, 24.417], [4.09, 9.112, 19.972], [0.604, 7.252, 20.712], [9.54, 0.58, 21.283], [7.763, 1.838, 22.835], [0.764, 3.088, 24.418], [2.493, 4.697, 19.565], [2.515, 9.486, 24.849], [0.757, 5.901, 19.168], [0.766, 4.56, 23.03], [0.76, 1.837, 22.834], [2.514, 4.237, 24.847], [9.513, 7.043, 24.788], [7.761, 7.088, 22.833], [4.051, 8.893, 17.347], [2.526, 9.7, 18.463], [6.012, 7.045, 24.788], [9.514, 4.234, 24.841], [1.716, 1.214, 18.545], [2.516, 0.424, 23.321], [0.714, 1.477, 20.563], [6.014, 1.796, 24.79], [6.014, 5.675, 23.317], [0.814, 3.42, 20.194], [8.207, 5.93, 19.011], [7.818, 6.986, 20.685], [4.219, 1.42, 20.585], [7.764, 9.811, 23.03], [6.014, 0.425, 23.32], [9.515, 9.483, 24.841], [6.015, 4.236, 24.844], [7.931, 1.258, 20.274], [4.262, 7.086, 22.831], [5.178, 3.601, 13.969], [5.981, 5.94, 21.19], [2.518, 6.112, 21.196], [8.107, 3.178, 19.956], [4.264, 4.559, 23.03], [4.264, 8.337, 24.418], [1.463, 8.742, 19.85], [4.281, 0.884, 18.523], [7.764, 3.089, 24.418], [3.326, 2.196, 17.031], [5.632, 9.413, 18.533], [4.264, 9.809, 23.031], [9.34, 8.213, 20.412], [6.066, 7.44, 15.425], [4.415, 7.221, 20.677], [9.516, 0.424, 23.318], [0.768, 9.811, 23.031], [2.514, 5.674, 23.318], [7.764, 4.561, 23.029], [6.05, 0.809, 21.092], [6.325, 8.068, 19.881], [7.18, 0.283, 18.662], [9.535, 5.719, 21.229], [1.318, 9.142, 17.088], [9.514, 1.792, 24.79], [0.763, 7.085, 22.833], [9.795, 1.234, 19.052], [1.485, 2.186, 16.19], [2.04, 1.593, 12.804], [6.011, 4.503, 18.643], [5.714, 5.502, 16.015], [2.504, 6.718, 16.193], [7.796, 4.702, 12.767], [0.058, 2.048, 17.42], [3.918, 6.14, 19.098], [2.598, 4.08, 13.625], [6.913, 0.948, 15.604], [0.734, 10.614, 14.418], [7.702, 7.146, 14.297], [6.255, 9.169, 14.308], [3.852, 3.284, 20.216], [1.919, 4.187, 11.075], [9.902, 3.778, 17.639], [9.454, 1.079, 16.386], [3.537, 2.321, 13.427], [9.282, 8.941, 17.665]]}, "run_times": ["melt and quench of 2 cells with the learned potential PET-MAD, 64 runs (163 atoms): 2,093 to 5,482 s each on 4 vCPUs (AMD EPYC, Intel Xeon).", "r²SCAN relaxation, 128 runs (163 atoms): 359 to 2,235 s each on 16 vCPUs (AMD EPYC, Intel Xeon).", "HSE06 single point, 4 runs (163 atoms): 521 to 1,198 s each on 16 vCPUs (AMD EPYC, Intel Xeon)."]}